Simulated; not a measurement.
{"formula": "Ba7Sn3N2", "space_group": "Cmmm", "property": "optical response and colour of a metal", "method": {"name": "r²SCAN", "program": "dft", "known_error": "In our tests on 21 metals, its reflectance near 633 nm missed the measured one by 4 percentage points in the median, but by 19 to 28 in copper, TiN and AuAl₂, and in an earlier test by 38 in VN."}, "notes": ["The spectrum is that of independent particles, without local fields or spin–orbit coupling. The free electrons' damping isn't calculated, but taken as 0.1 eV. The transitions between bands are smeared by 0.1 eV, and their lifetimes, which would smooth peaks and dips, are left out.", "A reflectance is a flat surface's at normal incidence, and the colour is that of its mirror reflection in daylight. They and ε are means over polarisations. The film is free-standing and has that mean ε, and the sunlight is AM1.5G. The sphere is far smaller than the wavelength, and a value for a range is a mean over photon energy. The dip is the lowest clear local minimum from 390 to 750 nm, and its place is only rough."], "caution": "Some of these results are doubtful; see the notes after them.", "structure": {"cell": {"a": 5.351, "b": 26.824, "c": 5.688}, "sites": [["Ba", "2a", 0, 0, 0], ["Ba", "4i", 0, 0.2015, 0], ["Ba", "4i", 0, 0.4049, 0], ["Ba", "4j", 0, 0.1039, 0.5], ["Sn", "2c", 0.5, 0, 0.5], ["Sn", "4j", 0, 0.2873, 0.5], ["N", "4i", 0, 0.1083, 0]], "relaxed_in": "r²SCAN", "starting_structure": "a calculated one from the Alexandria database"}, "values": {"unscreened_plasma_energy_of_free_electrons_eV": null, "polarisation_of_plasmon_and_onset": "none, as they are those of the mean ε", "lowest_plasmon_eV": null, "interband_onset_eV": null, "reflectance_percent": {"450 nm": 43, "550 nm": 41, "633 nm": 40, "650 nm": 41}, "permittivity_at_633_nm": {"ε1": 6.0, "ε2": 12}, "dip_in_reflectance": {"wavelength_nm": 610, "reflectance_percent": 39}, "interband_ε2": {"0.5 eV": 7.7, "0.75 eV": 8.4, "1 eV": 8.3, "1.25 eV": 13, "1.5 eV": 15, "2 eV": 12, "3 eV": 11, "5 eV": 4.4}, "colour_CIELAB": {"L*": 70, "a*": -1, "b*": -2, "C*": 2}, "sunlight_absorbed_by_an_opaque_piece_percent": 59, "daylight_through_a_10_nm_film_percent": 35, "width_of_hyperbolic_range_eV": 0.0, "absorption_of_a_small_sphere_in_water_um2_per_um3": {"400 to 700 nm": 16, "700 to 1350 nm": 4.3}, "mean_interband_ε2_from_800_to_2500_nm": 10}, "ground_state": {"method": "r²SCAN", "program": "dft", "energy_above_hull_meV_per_atom": 26, "magnetic_order": "none"}, "notes_on_the_results": {"notes": ["In this method it is a semimetal, whose few free carriers depend on how the Fermi level is smeared. Their plasma energy comes out about 1.0 eV (1.2 along a, 0.6 along b and 1.1 along c), which is too rough to count as a value, and the plasmon gets none either.", "Up to 8 eV, the mean ε₂ of the transitions between bands has a local peak of 15 at 1.5 eV. It is already over 1 at 0.3 eV, the lowest energy that is looked at, so no onset is given.", "At 633 nm, by axis, ε is 4.4 + 15i along a, 4.6 + 12i along b and 8.9 + 8.4i along c. Depending on the polarisation, it reflects 45% along a, 40% along b and 34% along c, a contrast of 11 points.", "The absorption of a small sphere of it in water has no strong, clear peak between 0.5 and 5 eV, but rises to 100 μm² per μm³ by 5 eV. The sphere's plasmon needs ε₁ near −3.5 and a small ε₂.", "From 2.38 eV to 4.22 eV, ε₁ is negative for one polarisation and positive for another, and that is the widest of several such stretches. But to count as hyperbolic it has to be larger in size than ε₂ in both, and no such range is 0.05 eV wide. Within that stretch it comes nearest at 3.52 eV, where ε is −1.4 + 6.6i along a, −2.6 + 8.0i along b and 4.1 + 8.4i along c.", "The remaining notes are on the crystal's structure and ground state.", "The ground state's bands, in r²SCAN, touch or overlap only slightly, and that functional can close a real gap."]}, "run_times": {"this_property": ["r²SCAN single point with independent-particle optics (12 atoms, 160 k-points, 80-point k-mesh for the optics, 206 bands, k·p interpolation between the k-points): 2.3 min on 4 vCPUs (AMD EPYC)."]}}